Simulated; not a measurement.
{"formula": "RhSbF6", "space_group": "Fm-3m", "property": "elastic stiffness", "method": {"name": "r²SCAN, from the stresses under strains of about 1% with the atoms relaxed, at 0 K", "program": "dft", "known_error": "In our tests of r²SCAN on semiconductors and insulators without moments, the bulk modulus was typically 6% from the measured one (167 crystals), and the shear modulus 4%, mostly too high (57)."}, "notes": ["The constants are the independent ones, in Voigt's notation.", "The first three moduli are a polycrystal's, as Hill's means of Reuss's and Voigt's bounds, and they give the sound speeds and the Debye temperature. The hydrostatic bulk modulus is a single crystal's, in the limit of zero pressure. The minimum conductivity is Cahill's estimate of what vibrations alone would carry in the same solid fully disordered, at high temperature, and isn't the crystal's.", "An elastically stable crystal can still have unstable vibrations.", "The values leave out spin–orbit coupling.", "The remaining notes are on the crystal's structure and ground state.", "In our tests on compounds of Rh, Ir, Pd, Pt or Au with oxygen or a halogen, the gap in r²SCAN was typically 30 to 50% narrower than HSE06's, which may itself be too wide.", "With spin–orbit coupling a gap in r²SCAN is usually too narrow, so it needn't be nearer the real one than the gap without."], "caution": "Some of these results are doubtful; see the notes after them.", "structure": {"cell": {"a": 8.281}, "sites": [["Rh", "4a", 0, 0, 0], ["Sb", "4b", 0.5, 0.5, 0.5], ["F", "24e", 0.241, 0, 0]], "relaxed_in": "r²SCAN", "starting_structure": "a calculated one from the Alexandria database"}, "values": {"bulk_modulus_GPa": 93.6, "shear_modulus_GPa": 33.2, "young_modulus_GPa": 89.0, "poisson_ratio": 0.34, "elastically_stable": true, "elastic_constants_GPa": {"C11": 236, "C12": 22.6, "C44": 11.0}, "density_g_per_cm3": 3.96, "hydrostatic_bulk_modulus_GPa": 93.6, "bulk_modulus_bounds_GPa": [93.6, 93.6], "shear_modulus_bounds_GPa": [17.1, 49.2], "universal_anisotropy_index": 9.4, "bulk_over_shear_modulus": 2.82, "young_moduli_along_x_y_z_GPa": [232, 232, 232], "linear_compressibilities_along_x_y_z_per_TPa": [3.56, 3.56, 3.56], "longitudinal_sound_speed_km_per_s": 5.9, "transverse_sound_speed_km_per_s": 2.89, "mean_sound_speed_km_per_s": 3.25, "debye_temperature_K": 371, "minimum_lattice_thermal_conductivity_W_per_m_K": 0.96}, "ground_state": {"method": "r²SCAN", "program": "dft", "energy_above_hull_meV_per_atom": 118, "magnetic_order": "none"}, "notes_on_the_results": {"notes": ["The crystal is so anisotropic that its polycrystal's shear modulus, and what follows from that, is only a rough guide."]}, "run_times": {"this_property": ["r²SCAN relaxation in a fixed cell for the elastic constants, 2 runs (8 atoms, 5×5×5 k-mesh, 3 steps): 13 to 14 s each on 4 vCPUs (AMD EPYC)."]}}